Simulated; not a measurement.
{"formula": "NiSbO2Cl", "space_group": "P2_1/m", "property": "magnetic ordering temperature, exchange couplings and magnons", "method": {"name": "r²SCAN+U+rVV10 (U = 2.4 eV on Ni) fit to collinear orders' energies, with a classical Monte Carlo", "program": "The DFT code and UppASD 6.0.2", "known_error": "On oxides and fluorides with a U it was mostly too low, and came within a quarter of the measured ordering temperature for 7 of 9 in our first test but only 1 of 11 in a second, where it gave 0.1 to 2 times the measured one, and it was far too high for a ferromagnetic iodide."}, "notes": ["These values belong to the calculated collinear order, which may well not be the real one, and another order would have others.", "The couplings are from the energies of collinear orders, with the relaxed crystal held. 17 runs were made, in cells of up to 20 atoms. The k-meshes have 32 to 60 points.", "The model leaves out anisotropy, which can hold a collinear order against a small gain.", "The Curie–Weiss temperature is much rougher than an ordering temperature, and can have the wrong sign where couplings compete.", "A coupling's neighbours are the number of such pairs that an atom of its first site has, on average.", "With the same couplings, quantum spins S would have mean-field and Curie–Weiss temperatures (S + 1)/S times as large as these classical ones.", "With a U the couplings and magnons may still be too strong. Classical spins order too low, which can hide that in the temperature.", "The values leave out spin–orbit coupling.", "The remaining notes are on the crystal's structure and ground state.", "In our tests on oxides of divalent Mn or Ni, the gap in r²SCAN with a U was mostly too narrow, by up to 1.8 eV.", "r²SCAN+U+rVV10 can choose the wrong magnetic order, or give one to a crystal that really has none."], "caution": "Some of these results are doubtful; see the notes after them.", "structure": {"cell": {"a": 5.42, "b": 4.043, "c": 7.142, "beta": 86.09}, "sites": [["Ni", "2e", 0.073, 0.25, 0.1289], ["Sb", "2e", 0.2193, 0.25, 0.6036], ["O", "2e", 0.0144, 0.25, 0.8505], ["O", "2e", 0.9421, 0.25, 0.4062], ["Cl", "2e", 0.4871, 0.25, 0.1779]], "relaxed_in": "r²SCAN+U+rVV10 (U = 2.4 eV on Ni)", "starting_structure": "a calculated one from the Alexandria database"}, "values": {"neel_temperature_K": null, "mean_field_temperature_K": null, "curie_weiss_temperature_K": -47, "model_keeps_the_order": false, "magnon_bandwidth_meV": null, "mean_spins_with_what_they_induce_μB": {"Ni": 2.0}, "chief_couplings": [{"pair": "Ni–Ni", "distance_Å": 2.88, "neighbours": 2, "spins": "half opposed", "J_meV": 2.31}, {"pair": "Ni–Ni", "distance_Å": 4.04, "neighbours": 2, "spins": "opposed", "J_meV": -4.26}, {"pair": "Ni–Ni", "distance_Å": 5.42, "neighbours": 2, "spins": "opposed", "J_meV": -3.32}, {"pair": "Ni–Ni", "distance_Å": 5.68, "neighbours": 2, "spins": "half opposed", "J_meV": 0.05}, {"pair": "Ni–Ni", "distance_Å": 6.76, "neighbours": 4, "spins": "parallel", "J_meV": -0.29}, {"pair": "Ni–Ni", "distance_Å": 7.14, "neighbours": 2, "spins": "opposed", "J_meV": -0.26}]}, "ground_state": {"method": "r²SCAN+U+rVV10", "program": "dft", "energy_above_hull_meV_per_atom": 77, "magnetic_order": "antiferromagnetic"}, "notes_on_the_results": {"notes": ["They are fitted to E = −Σ J e·e over pairs of unit vectors, so a positive J favours parallel spins. There are 7 couplings, out to 7.1 Å, which take in those of longer bonds. Of the couplings, 1 is too small to tell from none, and taken as none. The fit has no separate term for 2 bonds within that reach, the shortest at 6.40 Å, so their couplings are either missing or taken in by others. The fit misses the energies by 0.02 meV per spin, where those energies span 18 meV per spin.", "All of one atom's couplings add up to: Ni +14.5 meV. In such a sum each counts as positive where it favours this order. In the model, parallel spins lie 13 meV per spin above this order, with the structure held.", "Cooled in UppASD, the model ends in a spiral or canted state, 0.17 meV per spin below this order. That gain is 2.3% of the cooled state's energy. In that state the Ni–Ni pairs at 2.88 Å that are opposed in this order have a mean cosine of +0.14, and the Ni–Ni pairs at 2.88 Å that are parallel in this order have a mean cosine of +0.14.", "In a classical Monte Carlo (UppASD) the cooled state orders at 31 K, against 57 K in mean field. Since that state isn't the collinear order that was calculated, neither of its temperatures is given as a value."]}, "run_times": {"this_property": ["r²SCAN+U+rVV10 single point, 15 runs (20 atoms, spin-polarised): from 9 s to 18 s (both of those: 36 k-points) on 16 vCPUs (Intel Xeon), summing to 3.3 min.", "r²SCAN+U+rVV10 single point, 2 runs (10 atoms, 60 k-points, spin-polarised): 14 to 20 s each on 4 vCPUs (Intel Xeon).", "UppASD, classical Heisenberg Monte Carlo temperature scan with the model's ground state (4 spins and 28 couplings per cell, supercells of some thousands of spins): 13 min on 16 vCPUs (AMD EPYC).", "Together these used 4.4 vCPU-hours."]}}